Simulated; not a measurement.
{"formula": "W3MoTe2Se4S2", "space_group": "P3m1", "property": "electric field gradients and quadrupole couplings", "method": {"name": "r²SCAN+rVV10", "program": "dft", "known_error": "In our tests on 74 crystals, 83 quadrupole couplings of various elements lay typically 10% from the measured ones, and within 25% four times in five, though small ones can be far off."}, "notes": ["The gradients are for atoms at rest. Vzz is the tensor's principal value of largest size. A coupling is the size of eQVzz/h, for the isotope's tabulated quadrupole moment Q (Stone, IAEA, INDC(NDS)-0833, 2021). A site's number counts its element's sites in the structure's order.", "Spin–orbit coupling is left out, which can move the gradients at and beside W and Te. In our tests it moved some heavy elements' by next to nothing, and Bi's in Bi₂Se₃ by over half.", "We haven't compared a gradient at W1, W2 and W3 with measurement, so the known error doesn't cover it."], "caution": "The crystal's structure or ground state is in some doubt; see the notes after the results.", "values": {"sites": {"W1": {"Vzz_1e21_V_per_m2": -9.0, "asymmetry": 0.0}, "W2": {"Vzz_1e21_V_per_m2": -18.1, "asymmetry": 0.0}, "W3": {"Vzz_1e21_V_per_m2": -18.1, "asymmetry": 0.0}, "Mo": {"Vzz_1e21_V_per_m2": -9.4, "asymmetry": 0.0, "isotope": "95Mo", "quadrupole_coupling_size_MHz": 5.0, "highest_NQR_line_MHz": 1.5}, "Te1": {"Vzz_1e21_V_per_m2": -14.5, "asymmetry": 0.0}, "Te2": {"Vzz_1e21_V_per_m2": -14.4, "asymmetry": 0.0}, "Se1": {"Vzz_1e21_V_per_m2": -8.89, "asymmetry": 0.0}, "Se2": {"Vzz_1e21_V_per_m2": -8.53, "asymmetry": 0.0}, "Se3": {"Vzz_1e21_V_per_m2": -8.9, "asymmetry": 0.0}, "Se4": {"Vzz_1e21_V_per_m2": -8.78, "asymmetry": 0.0}, "S1": {"Vzz_1e21_V_per_m2": -5.98, "asymmetry": 0.0, "Vzz_axis": "along c", "isotope": "33S", "quadrupole_coupling_size_MHz": 10.0, "highest_NQR_line_MHz": 5.01}, "S2": {"Vzz_1e21_V_per_m2": -6.2, "asymmetry": 0.0, "Vzz_axis": "along c", "isotope": "33S", "quadrupole_coupling_size_MHz": 10.4, "highest_NQR_line_MHz": 5.2}}}, "structure": {"cell": {"a": 3.322, "c": 26.494}, "sites": [["W", "1a", 0, 0, 0], ["W", "1a", 0, 0, 0.4906], ["W", "1b", "1/3", "2/3", 0.738], ["Mo", "1b", "1/3", "2/3", 0.2521], ["Te", "1b", "1/3", "2/3", 0.0714], ["Te", "1b", "1/3", "2/3", 0.9286], ["Se", "1a", 0, 0, 0.6754], ["Se", "1a", 0, 0, 0.8005], ["Se", "1b", "1/3", "2/3", 0.428], ["Se", "1b", "1/3", "2/3", 0.5531], ["S", "1a", 0, 0, 0.1951], ["S", "1a", 0, 0, 0.3091]], "relaxed_in": "r²SCAN+rVV10", "starting_structure": "a calculated one from the Alexandria database"}, "ground_state": {"method": "r²SCAN+rVV10", "program": "dft", "energy_above_hull_meV_per_atom": 80, "magnetic_order": "none"}, "notes_on_the_results": {"notes": ["By Löwdin's projections, S1's p orbital along the axis of Vzz holds 1.56 electrons, and the two across it 1.40 each on average; S2's p orbital along the axis of Vzz holds 1.56 electrons, and the two across it 1.40 each on average. These counts move charge from anions to cations, so they compare only between sites with like neighbours, and to about 0.03 electron. In our tests an imbalance of under 0.2 electron followed the gradient poorly.", "At W1, W2, W3, Mo, Te1, Te2, Se1, Se2, Se3 and Se4, a coarser mesh of k-points may change the gradient by up to a quarter, or by 0.04 × 10²¹ V/m² where it is small.", "The remaining notes are on the crystal's structure and ground state.", "Another structure of this formula, one from the Materials Project in space group P3m1 too but with its atoms arranged differently, lies 15 meV per atom below the crystal.", "The ground state's bands, in r²SCAN+rVV10, touch or overlap only slightly, and that functional can close a real gap.", "Spin–orbit coupling takes the ground state's density of states at the Fermi level from 0.06 to 0.08 per eV per atom."]}, "run_times": {"this_property": ["r²SCAN+rVV10 single point with electric field gradients, 2 runs (12 atoms): 26 s (441 k-points) and 33 s (900 k-points) on 16 vCPUs (AMD EPYC).", "r²SCAN+rVV10 single point (12 atoms, 441 k-points): 29 s on 16 vCPUs (AMD EPYC).", "Together these used 23 vCPU-minutes."]}}